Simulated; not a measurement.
{"formula": "Bi3SbS6", "space_group": "Cmc2_1", "property": "Mössbauer parameters", "of": {"nucleus": "121Sb"}, "method": {"name": "r²SCAN+rVV10", "program": "dft", "known_error": "In our tests its isomer shifts missed 16 measured ones by 0.5 mm/s on average, and its quadrupole couplings missed 83 measured ones of various elements, three of them Sb's, by 10% in the median."}, "notes": ["The parameters are for atoms at rest. Velocities are for the γ ray of 37.13 keV. The coupling is eQVzz, for the ground level's tabulated quadrupole moment Q of −543 mb (Stone, IAEA, INDC(NDS)-0833, 2021).", "The isomer shift is against InSb, from the density at the nucleus by a straight line that is fitted to the measured shifts of 16 sites. In our tests that line put InSb itself at +0.47 mm/s, and not at zero. How well it ranks similar crystals hasn't been tested.", "Spin–orbit coupling is left out, which can move the gradients at and beside Bi and Sb. In our tests it moved some heavy elements' by next to nothing, and Bi's in Bi₂Se₃ by over half.", "The remaining notes are on the crystal's structure and ground state.", "Without spin–orbit coupling, the gap in r²SCAN+rVV10 of a compound of Pb, Bi or Po can be far wider than the real one, as it is in PbTe and Bi₂Te₃.", "With spin–orbit coupling a gap in r²SCAN+rVV10 is usually too narrow, so it needn't be nearer the real one than the gap without."], "values": {"sites": {"Sb": {"isomer_shift_mm_per_s": -6.3, "quadrupole_coupling_mm_per_s": 6.27, "Vzz_1e21_V_per_m2": -14.3, "asymmetry": 0.29, "Vzz_axis": "at 46° to its shortest bond (to S)"}}}, "structure": {"cell": {"a": 10.913, "b": 13.848, "c": 6.943}, "sites": [["Bi", "4a", 0, 0.1066, 0], ["Bi", "8b", 0.1926, 0.39, 0.0268], ["Sb", "4a", 0, 0.3297, 0.5851], ["S", "4a", 0, 0.2652, 0.2098], ["S", "4a", 0, 0.476, 0.8389], ["S", "8b", 0.1613, 0.2376, 0.7574], ["S", "8b", 0.1724, 0.0297, 0.2379]], "relaxed_in": "r²SCAN+rVV10", "starting_structure": "a calculated one from the Alexandria database"}, "ground_state": {"method": "r²SCAN+rVV10", "program": "dft", "energy_above_hull_meV_per_atom": 92, "magnetic_order": "none"}, "notes_on_the_results": {"notes": ["By Löwdin's projections, Sb's valence shell holds 1.86 s and 2.36 p electrons, of which the p orbital along the axis of Vzz holds 0.87 electrons, and the two across it 0.74 each on average. These counts move charge from anions to cations, so they compare only between sites with like neighbours, and to about 0.03 electron. In our tests an imbalance of under 0.2 electron followed the gradient poorly. In a few test crystals an s electron was worth about −19 mm/s of shift, and a p electron +1.", "The remaining notes are on the crystal's structure and ground state.", "Another structure of this formula, one from Alexandria in space group P2_1/m, lies 60 meV per atom below the crystal."]}, "run_times": {"this_property": ["r²SCAN+rVV10 single point with electric field gradients (20 atoms, 90 k-points): 17 s on 16 vCPUs (AMD EPYC).", "r²SCAN+rVV10 single point (20 atoms, 90 k-points): 25 s on 16 vCPUs (AMD EPYC).", "Together these used 11 vCPU-minutes."]}}